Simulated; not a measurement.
{"formula": "Ga4GeSb2Se", "space_group": "I-42m", "property": "band gap", "method": {"name": "HSE06, without phonons or spin–orbit coupling, but for the values that name the coupling", "program": "dft"}, "notes": ["The change that spin–orbit coupling makes to the gap is from HSE06 made self-consistent with it.", "In our tests on 16 gaps under 4 eV, HSE06 with the coupling was 0.2 eV narrower than measured on average, and it can be 1 eV narrower in an ionic crystal.", "The remaining notes are on the crystal's structure and ground state.", "The ground state's two gaps alone don't show whether spin–orbit coupling has inverted the bands."], "values": {"band_gap_eV": 0.72, "gap_type": "direct", "valence_top_at": "Γ", "conduction_bottom_at": "Γ", "least_direct_gap_eV": 0.72, "band_gap_with_spin_orbit_eV": 0.52, "least_direct_gap_with_spin_orbit_eV": 0.52}, "structure": {"cell": {"a": 5.921, "c": 11.855}, "sites": [["Ga", "8i", 0.2395, 0.2395, 0.1182], ["Ge", "2a", 0, 0, 0], ["Sb", "4d", 0, 0.5, 0.25], ["Se", "2b", 0, 0, 0.5]], "relaxed_in": "r²SCAN+rVV10", "starting_structure": "a calculated one from the Alexandria database"}, "ground_state": {"method": "r²SCAN+rVV10", "program": "dft", "energy_above_hull_meV_per_atom": 27, "band_gap_eV": 0.37, "band_gap_with_spin_orbit_eV": 0.19, "magnetic_order": "none"}, "notes_on_the_results": {"on_the_method": {"known_error": "In our tests on 27 semiconductors to which it gave under 1 eV, HSE06 missed the measured gap by 0.2 eV on average."}}, "run_times": {"this_property": ["HSE06 single point with band energies (8 atoms, 75 k-points, bands at 1 k-point): 48 s on 16 vCPUs (Intel Xeon).", "HSE06+SOC single point (8 atoms, 75 k-points): 5.3 min on 16 vCPUs (AMD EPYC).", "HSE06+SOC single point with band energies (8 atoms, 75 k-points, bands at 3 k-points): 5.8 min on 32 vCPUs (Intel Xeon).", "Together these used 4.7 vCPU-hours."]}}